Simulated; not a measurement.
{"formula": "Na2LiMoCl6", "space_group": "R3", "property": "relaxed structure and formation energy", "method": {"name": "r²SCAN+U (U = 2.7 eV on Mo)", "program": "dft", "known_error": "On oxides and halides with a U in our tests, it missed measured formation enthalpies by 0.03 eV per atom and volumes by 1% on average. Its competing phases and elements may have used any of our builds. Put on one zero, their energies agreed within 0.13 meV per atom in nine of ten, but about one magnetic run in fifty ended in another state."}, "notes": ["A learned potential took the relaxation's first steps, and DFT finished it. No distortion of lower symmetry was looked for, except any that an order of spins or orbitals brings, so the crystal may be unstable against one.", "The hull is built from a list of measured and predicted phases of these elements, in the same method. Most of those were relaxed by a learned potential and then loosely by DFT, which in a few left the potential's cell as it was.", "The energies of the metals with a U, and of O₂, F₂ and Cl₂, each have a shift that is fitted to measured formation enthalpies.", "A label such as Na1 counts that element's sites, in the structure's order.", "The formation energy is relative to bcc Na, bcc Li, Mo's fitted energy and Cl₂'s fitted energy.", "Our list of phases has no other structure of this formula, so none was compared.", "The gap in r²SCAN+U may be too narrow, but a U on Mo or W can also open a gap in a crystal that is really a metal.", "r²SCAN+U can choose the wrong magnetic order, or give one to a crystal that really has none."], "caution": "Some of these results are doubtful; see the notes after them.", "structure": {"cell": {"a": 6.71, "c": 17.554}, "sites": [["Na", "3a", 0, 0, 0], ["Na", "3a", 0, 0, 0.4906], ["Li", "3a", 0, 0, 0.2076], ["Mo", "3a", 0, 0, 0.6945], ["Cl", "9b", 0.0053, 0.3886, 0.4399], ["Cl", "9b", 0.0563, 0.7041, 0.276]], "relaxed_in": "r²SCAN+U (U = 2.7 eV on Mo)", "before_relaxation": {"source": "a calculated one from the Alexandria database", "space_group": "R3", "cell": {"a": 6.775, "c": 17.662}, "sites": [["Na", "3a", 0, 0, 0], ["Na", "3a", 0, 0, 0.4894], ["Li", "3a", 0, 0, 0.2122], ["Mo", "3a", 0, 0, 0.6952], ["Cl", "9b", 0.01, 0.395, 0.4401], ["Cl", "9b", 0.0613, 0.7068, 0.2776]]}}, "values": {"formation_energy_eV_per_atom": -1.755, "energy_above_hull_meV_per_atom": 19, "band_gap_eV": 3.62, "gap_is_direct": true, "least_direct_gap_eV": 3.62, "density_g_per_cm3": 2.63, "volume_Å3_per_atom": 22.82, "magnetic_order": "ferromagnetic", "kind_of_order_is_decided_in_this_method": false, "net_moment_μB_per_formula_unit": 3.0, "dimensions_of_bonding": 3, "is_polar": true, "nearest_neighbours_Å": {"Mo–Cl": 2.48, "Li–Cl": 2.51, "Na–Cl": 2.74}, "neighbours": {"Na1": "6 Cl (3 at 2.74 and 3 at 2.82 Å) [NaCl₆ octahedron, angles 78 to 107°]", "Na2": "6 Cl (3 at 2.74 and 3 at 2.89 Å) [NaCl₆ octahedron, angles 74 to 110°]", "Li": "6 Cl (3 at 2.51 and 3 at 2.76 Å) [LiCl₆ octahedron, uneven bonds, angles 83 to 99°]", "Mo": "6 Cl (3 at 2.48 and 3 at 2.49 Å) [MoCl₆ octahedron]", "Cl1": "1 Mo at 2.48 Å, 2 Na at 2.74 and 2.82 Å and 1 Li at 2.76 Å", "Cl2": "1 Mo at 2.49 Å, 1 Li at 2.51 Å and 2 Na at 2.74 and 2.89 Å"}, "shortest_distances_of_other_pairs_Å": {"Na–Mo": 3.58, "Na–Li": 3.64}, "lowest_mixture_of_other_formulas": [{"formula": "Na3MoCl6", "space_group": "P-31c", "share_of_atoms": 0.667, "formation_energy_eV_per_atom": -1.782, "structure_is_from": "the Materials Project"}, {"formula": "Li5MoCl8", "space_group": "Cmmm", "share_of_atoms": 0.28, "formation_energy_eV_per_atom": -1.846, "structure_is_by_analogy": true}, {"formula": "MoCl3", "space_group": "C2/m", "share_of_atoms": 0.053, "formation_energy_eV_per_atom": -1.299, "structure_is_from": "the Materials Project"}], "energy_above_that_mixture_meV_per_atom": 19}, "notes_on_the_results": {"notes": ["The lowest orders that were compared lie within 1 meV per magnetic atom of each other, so in this method the crystal would order only below about 10 K, if at all, unless other pairs of spins couple more strongly.", "Through its 6 Cl, Na1 shares a face with 1 Li, edges with 3 Mo, and corners with 6 Na (Na–Cl–Na 118 to 123°) and 3 Li. Through its 6 Cl, Na2 shares a face with 1 Mo, edges with 3 Li, and corners with 6 Na (Na–Cl–Na 118 to 123°) and 3 Mo. Through its 6 Cl, Li shares a face with 1 Na, edges with 3 Na, and corners with 3 Na and 6 Mo. Through its 6 Cl, Mo shares a face with 1 Na, edges with 3 Na, and corners with 3 Na and 6 Li.", "The magnetic order is undecided, since the lowest states are too close to rank with confidence.", "The gap depends on the order: in r²SCAN+U and on the same k-points, another state, with opposed spins and no net moment, has a gap that is 0.10 eV wider.", "Occupations of the d shells' natural orbitals, out of 1 for each spin, with U = 2.7 eV on Mo: Mo, majority 0.99 × 3, 0.34 × 2 and minority 0.28 × 2, 0.10, 0.09 × 2.", "The band gap is direct, at the zone-boundary point k = (0, 0.5, 1). Both edges of the gap belong to the majority spin. Here k is in the reciprocal axes of the conventional cell."]}, "run_times": {"relaxation_and_ground_state": ["The learned potential PET-MAD, first guess at the structure, which DFT may not use (10 atoms): 11 s on 4 vCPUs (AMD EPYC).", "r²SCAN+U single point, 4 runs (spin-polarised): from 14 s (10 atoms, 50 k-points) to 22 s (10 atoms, 4×4×4 k-mesh, light settings) on 4 vCPUs (Intel Xeon), summing to 76 s.", "r²SCAN+U single point, 5 runs (spin-polarised): from 10 s (20 atoms, 32 k-points, light settings) to 47 s (20 atoms, 108 k-points) on 16 vCPUs (Intel Xeon), summing to 1.9 min.", "r²SCAN+U relaxation (10 atoms, 50 k-points, spin-polarised, 6 steps): 15 s on 16 vCPUs (Intel Xeon).", "r²SCAN+U single point (10 atoms, 50 k-points, light settings): 15 s on 4 vCPUs (Intel Xeon).", "r²SCAN+U single point with band energies, 2 runs (10 atoms, 6×6×6 k-mesh, spin-polarised): 6 s (bands at 7 k-points) and 24 s (bands at 40 k-points) on 16 vCPUs.", "Together these used 49 vCPU-minutes."]}}